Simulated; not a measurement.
{"formula": "RaCuS3", "space_group": "P2_1", "property": "relaxed structure and formation energy", "method": {"name": "r²SCAN+rVV10", "program": "dft", "known_error": "On compounds with a large volume per atom in our tests, it missed measured formation enthalpies by 0.06 eV per atom and volumes by 1.7% on average."}, "notes": ["DFT took every step of the relaxation. No distortion of lower symmetry was looked for, except any that an order of spins or orbitals brings, so the crystal may be unstable against one.", "The values with spin–orbit coupling rest on a further run, with no atom moved. All the others leave it out.", "The hull is built from a list of measured and predicted phases of these elements, in the same method. Most of those were relaxed by a learned potential and then loosely by DFT, which in a few left the potential's cell as it was.", "In our tests the cohesive energies of 22 transition metals missed by 0.4 eV per atom on average, and a compound carries its elements' errors in proportion.", "The states at the Fermi level are averaged over about 0.1 eV.", "A label such as S1 counts that element's sites, in the structure's order.", "The formation energy is relative to bcc Ra, fcc Cu and orthorhombic S₈.", "Our list of phases has no other structure of this formula, so none was compared.", "Nearly all the compounds of Ra from which the hull is built are copies of like elements' compounds, so a missing competing phase is likelier than usual.", "Radium has no stable isotope, so this crystal is radioactive."], "caution": "Some of these results are doubtful; see the notes after them.", "structure": {"cell": {"a": 4.977, "b": 6.489, "c": 7.987, "beta": 101.14}, "sites": [["Ra", "2a", 0.2468, 0, 0.2594], ["Cu", "2a", 0.4605, 0.0021, 0.8476], ["S", "2a", 0.1025, 0.8981, 0.6475], ["S", "2a", 0.2938, 0.5055, 0.3702], ["S", "2a", 0.3119, 0.2994, 0.944]], "relaxed_in": "r²SCAN+rVV10", "before_relaxation": {"source": "a guess, made by putting other elements into another crystal's structure, with its cell estimated from like compounds, by learned potentials and a fit to DFT's volumes", "space_group": "P2_1", "cell": {"a": 4.908, "b": 6.734, "c": 7.959, "beta": 100.77}, "sites": [["Ra", "2a", 0.2337, 0, 0.2509], ["Cu", "2a", 0.4743, 0.0027, 0.854], ["S", "2a", 0.1154, 0.8871, 0.6557], ["S", "2a", 0.278, 0.4961, 0.3683], ["S", "2a", 0.3182, 0.293, 0.941]]}}, "values": {"formation_energy_eV_per_atom": -1.027, "energy_above_hull_meV_per_atom": 77, "cohesive_energy_eV_per_atom": 4.03, "band_gap_eV": 0.0, "states_at_fermi_level_per_eV_per_atom": 0.58, "unenhanced_sommerfeld_coefficient_mJ_per_K2_per_mol_of_atoms": 1.38, "density_g_per_cm3": 5.06, "volume_Å3_per_atom": 25.31, "magnetic_order": "none", "formation_energy_with_spin_orbit_eV_per_atom": -1.026, "band_gap_with_spin_orbit_eV": 0.0, "states_at_fermi_level_with_spin_orbit_per_eV_per_atom": 0.58, "dimensions_of_bonding": 3, "is_polar": true, "nearest_neighbours_Å": {"S–S": 2.07, "Cu–S": 2.25, "Ra–S": 3.21}, "neighbours": {"Ra": "8 S at 3.21 to 3.39 Å [1 more S at 4.10 Å]", "Cu": "4 S (3 at 2.25 and 1 at 2.31 Å) [CuS₄, with angles of 86 to 124°]", "S1": "1 S at 2.07 Å, 1 Cu at 2.25 Å (S–S–Cu 124°) and 2 Ra at 3.28 and 3.38 Å", "S2": "1 S at 2.07 Å, 1 Cu at 2.31 Å (S–S–Cu 125°) and 3 Ra (1 at 3.32, 1 at 3.37 and 1 at 3.39 Å)", "S3": "2 Cu at 2.25 Å (127° apart) and 3 Ra (1 at 3.21 and 2 at 3.25 Å)"}, "shortest_distances_of_other_pairs_Å": {"Ra–Cu": 3.65}, "lowest_mixture_of_other_formulas": [{"formula": "RaS3", "space_group": "P-42_1m", "share_of_atoms": 0.533, "formation_energy_eV_per_atom": -1.265, "structure_is_by_analogy": true}, {"formula": "RaCu3S3", "space_group": "Pm-3n", "share_of_atoms": 0.467, "formation_energy_eV_per_atom": -0.919, "structure_is_by_analogy": true}], "energy_above_that_mixture_meV_per_atom": 77, "lower_form_from_a_second_start": {"space_group": "P2_1", "cell": {"a": 4.796, "b": 7.15, "c": 6.995, "beta": 101.5}, "sites": [["Ra", "2a", 0.0614, 0, 0.2102], ["Cu", "2a", 0.3892, 0.0702, 0.7933], ["S", "2a", -0.0473, 0.9591, 0.6735], ["S", "2a", 0.3767, 0.6352, 0.45], ["S", "2a", 0.5202, 0.2806, 1.0329]]}}, "notes_on_the_results": {"notes": ["Through its 8 S, Ra shares edges with 2 Ra and 4 Cu, and corners with 10 Ra and 3 Cu. Through its 4 S, Cu shares edges with 4 Ra, and corners with 3 Ra and 2 Cu (Cu–S–Cu 127°).", "Started from a learned potential's guess instead, DFT relaxes the crystal into another form, with space group P2_1 and 23.50 Å³ per atom, which is 3 meV per atom lower.", "Neighbours in that form: Ra has 10 S at 3.28 to 3.70 Å and 1 Cu at 3.61 Å [1 more S at 3.96 Å]. Cu has 4 S at 2.24 to 2.40 Å [CuS₄, with angles of 87 to 128°; 1 more S at 3.09 Å]. S1 has 1 S at 2.07 Å, 1 Cu at 2.24 Å (S–S–Cu 121°) and 3 Ra (1 at 3.39, 1 at 3.40 and 1 at 3.70 Å). S2 has 1 S at 2.07 Å, 1 Cu at 2.27 Å (S–S–Cu 91°) and 3 Ra (1 at 3.30, 1 at 3.36 and 1 at 3.60 Å). S3 has 2 Cu at 2.25 and 2.40 Å (162° apart) and 4 Ra at 3.28 to 3.39 Å.", "The other values and the later notes are of the crystal, and not of that form.", "The relaxed crystal is itself among the listed phases, one built by analogy with a form of BaCuS₃.", "No lower state came from starting with parallel or opposed spins."]}, "run_times": {"relaxation_and_ground_state": ["The learned potential PET-MAD, first guess at the structure, which DFT may not use (10 atoms): 15 s on 4 vCPUs (AMD EPYC).", "r²SCAN+rVV10 single point, 9 runs (10 atoms): from 56 s (144 k-points, light settings) to 3.0 min (36 k-points, spin-polarised) on 4 vCPUs (Intel Xeon), summing to 14 min.", "r²SCAN+rVV10 single point, 18 runs: from 21 s (10 atoms, 352 k-points) to 3.2 min (20 atoms, 72 k-points, spin-polarised, light settings) on 16 vCPUs, summing to 27 min.", "r²SCAN+rVV10 relaxation, 4 runs (10 atoms): from 1.7 min (60 k-points, spin-polarised, 6 steps) to 3.1 min (144 k-points, 9 steps) on 16 vCPUs, summing to 9.3 min.", "r²SCAN+rVV10 single point with band energies (10 atoms, 180 k-points, bands at 276 k-points): 1.8 min on 16 vCPUs (Intel Xeon).", "r²SCAN+rVV10 single point with density of states (10 atoms, 72 k-points, 576-point k-mesh for the density of states): 31 s on 16 vCPUs (Intel Xeon).", "r²SCAN+rVV10+SOC single point with density of states (10 atoms, 72 k-points, 576-point k-mesh for the density of states): 3.7 min on 16 vCPUs (Intel Xeon).", "Together these used 12 vCPU-hours."]}}